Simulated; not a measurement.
{"formula": "Y8AuAs3Te4", "space_group": "R-3m", "property": "plasma frequency and Fermi velocity", "method": {"name": "r²SCAN+rVV10", "program": "The DFT code and BoltzTraP2 26.3.1", "known_error": "In our tests on 28 metals, its plasma frequencies missed the measured ones by 13% in the median and were mostly too high, most of all in the magnets Fe and FeSn, at 1.7 and 2.6 times the measured."}, "notes": ["BoltzTraP2 interpolated the bands from 65 irreducible k-points. The sums over the Fermi surface are at 300 K, without spin–orbit coupling. The plasma frequency is Drude's, unscreened. All electrons are taken to have one mean free path λ, which isn't calculated. Correlations that make electrons heavier are left out.", "These are the figures of the magnetic order that is given, and can change much with that order."], "caution": "The crystal's structure or ground state is in some doubt; see the notes after the results.", "structure": {"cell": {"a": 8.431, "c": 21.009}, "sites": [["Y", "6c", 0, 0, 0.2608], ["Y", "18h", 0.1669, 0.8331, 0.5929], ["Au", "3a", 0, 0, 0], ["As", "9e", 0.5, 0, 0], ["Te", "3b", 0, 0, 0.5], ["Te", "9d", 0.5, 0, 0.5]], "relaxed_in": "r²SCAN+rVV10", "starting_structure": "a calculated one from the Alexandria database"}, "values": {"plasma_frequency_eV": 2.09, "rms_fermi_velocity_1e5_m_per_s": 3.13, "resistivity_times_mean_free_path_1e-16_ohm_m2": 41.8, "lowest_plasma_frequency_eV": 2.08, "highest_plasma_frequency_eV": 2.1, "resistivity_times_mean_free_path_along_best_axis_1e-16_ohm_m2": 40.7, "resistivity_times_mean_free_path_along_worst_axis_1e-16_ohm_m2": 42.4, "spin_polarisation_of_current_percent": 19}, "ground_state": {"method": "r²SCAN+rVV10", "program": "dft", "energy_above_hull_meV_per_atom": 38, "magnetic_order": "ferromagnetic", "kind_of_order_is_decided_in_this_method": false}, "notes_on_the_results": {"notes": ["The plasma frequency is 2.08 eV in the ab plane and 2.10 along c, with a root mean square of 2.09.", "The resistivity times λ is 42.4 × 10⁻¹⁶ Ω m² in the ab plane and 40.7 along c, with a harmonic mean of 41.8.", "The mean plasma frequency is 1.61 eV for the majority spin and 1.33 eV for the minority spin, which add in squares. In these sums the two spins have 0.09 and 0.36 states per eV and atom, with root-mean-square velocities of 5.32 and 2.24 × 10⁵ m/s. With one relaxation time, the current's spin polarisation is 19%, in favour of the majority spin.", "The remaining notes are on the crystal's structure and ground state.", "The magnetic order is undecided, since a rougher run with opposed spins, which are slight within the atomic spheres, ended near or below parallel spins and wasn't followed up. DFT often gives a metal weak moments that the real one lacks, so this one's may not be real."]}, "run_times": {"this_property": ["r²SCAN+rVV10 single point with band energies, 3 runs (16 atoms, 8×8×8 k-mesh, spin-polarised): from 50 s (bands at 32 k-points) to 1.9 min (bands at 320 k-points) on 16 vCPUs, summing to 3.7 min.", "BoltzTraP2, band interpolation and Boltzmann transport, 2 runs (16 atoms, 11 bands): 2 s (32 irreducible k-points) and 3 s (65 irreducible k-points) on 4 vCPUs (AMD EPYC).", "Together these used 60 vCPU-minutes."]}}